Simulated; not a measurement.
{"formula": "NaGdTe2", "space_group": "R-3m", "property": "orbital make-up of the electronic states", "method": {"name": "r²SCAN+rVV10, with Löwdin's projections of the states", "program": "our DFT code", "known_error": "In our tests on 61 crystals, our DFT code and VASP agreed within 0.05 eV on a centre and 1 point on a share nine times in ten, but another choice of orbitals often changes a share by 10 to 60% of itself, and typically moves a centre by 0.1 eV, or by 0.3 for an early metal's d and 0.7 for a metal's p."}, "notes": ["Our DFT code projects the states on free atoms' orbitals, made orthogonal by Löwdin's method, and our own script averages over energy, so counts and shares are approximate.", "A shell's centre is the mean energy of the middle 80% of its filled states, over all its element's atoms, and its marks are the means around their 10% and 90% points. Its count includes its share of the bonds, so a formally empty shell has one too.", "r²SCAN puts Gd's filled 4f states about 3 eV too high, and its empty ones too low.", "Energies are from the valence-band top, and states are counted down to −12 eV, or −17 for Gd 5d, Te 5s and Te 5p. A shell may have gaps between its marks, so its centre is a mean and needn't be a level. Weight in a distant band can pull a mark far out, and the centre too.", "The shares of the highest filled and the lowest empty state are means over any states that are degenerate with them. Those within 0.3 eV can differ, since a flatter band nearby can outweigh that state.", "The rest of the states lies in shells that aren't named, such as most elements' outer s, or in no orbital, as between the atoms. Most metals' empty p shells aren't projected on, so their neighbours' counts and shares take in part of that weight.", "The d shell of Gd is wide enough to take in part of the neighbours' states, so its weight in the filled states can be too high.", "These states are calculated without spin–orbit coupling, which would split Gd 4f and Te 5p.", "The remaining notes are on the crystal's structure and ground state.", "The gap in r²SCAN+rVV10 is typically 20 to 30% too narrow, by our tests.", "With spin–orbit coupling a gap in r²SCAN+rVV10 is usually too narrow, so it needn't be nearer the real one than the gap without.", "r²SCAN+rVV10 can choose the wrong magnetic order, or give one to a crystal that really has none."], "structure": {"cell": {"a": 4.438, "c": 22.241}, "sites": [["Na", "3a", 0, 0, 0], ["Gd", "3b", 0, 0, 0.5], ["Te", "6c", 0, 0, 0.2459]], "relaxed_in": "r²SCAN+rVV10", "starting_structure": "a calculated one from the Alexandria database"}, "values": {"filled_shells": {"Gd 5d": {"electrons_per_atom": 1.9, "centre_eV": null, "lower_mark_eV": null, "upper_mark_eV": -1.1}, "Gd 4f": {"electrons_per_atom": 7.1, "centre_eV": -5.09, "lower_mark_eV": -5.1, "upper_mark_eV": -5.1}, "Te 5s": {"electrons_per_atom": 1.7, "centre_eV": -10.15, "lower_mark_eV": -10.5, "upper_mark_eV": -9.6}, "Te 5p": {"electrons_per_atom": 4.8, "centre_eV": -1.71, "lower_mark_eV": -2.9, "upper_mark_eV": -0.7}}, "shares_within_0.3_eV_of_the_valence_band_top_percent": {"Te 5p": 91, "Gd 4f": 4, "Gd 5d": 3, "the rest": 1}, "shares_within_0.3_eV_of_the_conduction_band_bottom_percent": {"Gd 5d": 60, "Gd 4f": 26, "Te 5p": 6, "the rest": 8}, "shares_of_the_highest_filled_state_percent": {"Te 5p": 93, "Gd 4f": 6, "the rest": 1}, "shares_of_the_lowest_empty_state_percent": {"Gd 5d": 83, "Te 5p": 7, "the rest": 10}}, "ground_state": {"method": "r²SCAN+rVV10", "program": "our DFT code", "energy_above_hull_meV_per_atom": 0, "magnetic_order": "antiferromagnetic"}, "notes_on_the_results": {"notes": ["Part of Gd 5d lies far down, among the s bands, which pull its lower mark down to −8.9 eV, and can pull its centre too, which comes out at −2.51 eV, so neither is given as a value."]}, "run_times": {"this_property": ["Our DFT code, r²SCAN+rVV10 single point with density of states (8 atoms, 144 k-points, 1,352-point k-mesh for the density of states, spin-polarised): 2.0 min on 16 vCPUs (Intel Xeon)."]}}